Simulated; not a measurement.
{"material": "amorphous Hf₉₄Mg₆ oxide", "family": "amorphous high-κ oxides", "design": {"base": "Hf", "second": "Mg", "second_percent": 6, "third": null, "third_percent": 0, "fourth": null, "fourth_percent": 0, "nitrogen": 0}, "nominal_atomic_percent": {"Hf": 31.97, "Mg": 2.04, "O": 65.99}, "method": "One cell of this glass, which learned potentials quenched from the melt and DFT then relaxed. One cell's values scatter about the glass's. Springs kept the hot anions from pairing. So fast a quench leaves more disorder than a real glass has, and the composition may really crystallise or unmix. VASP then calculated the cells in r²SCAN+rVV10 at one k-point, without spin. A cell counts as relaxed if no force is over 0.15 eV/Å. A learned potential proposes how the ions follow a strain or a field, and directions in which it slides are pinned. That can leave one cell's modulus a fifth too high. The moduli are Voigt's averages, an upper bound. Neighbours are counted within 1.32 times the cation's usual distance to its three nearest anions, and their means are over the cations. The mean bond length averages each kind of bond's median. The formation energy is from the elements' crystals and molecules, whose runs had their own cutoff and k-meshes, with no correction. The electrons' responses are plain r²SCAN's. The spectrum is of independent electrons on a finer mesh, with the empty bands raised by HSE06's shift. Tauc's line is fitted where α is 30,000 to 200,000 per cm, and no gap is given where it ends well below the cells' lowest transitions. The index is at 633 nm, from ε∞ in a finite field, with that spectrum's dispersion.", "check_against_measurements": {"summary": "Against measurements on dense films and bulk glasses of oxides and oxynitrides, this method's mean error, and its root-mean-square error in a change, were: density 1% low and 5% (45 cases); Young's modulus 18% low and 21% (29 cases); index 1% high and 3% (34 cases); dielectric constant κ 3% low and 37% (76 cases); Tauc gap 13% low and 23% (31 cases, and 1 with no value). Over amorphous materials of all sorts, they were 1% high and 2% for 50 bond lengths, and 1% high and 13% for 53 coordination numbers. No formation energy or thermal conductivity was compared.", "properties": {"density": {"bar": "met", "least_change_taken_as_resolved": "12%"}, "Young's modulus": {"bar": "missed, with an error in a change of 21% (23% among films), against a bar of 11% and 64% for predicting no change", "least_change_taken_as_resolved": "26%"}, "refractive index": {"bar": "missed, with an error in a change of 4.1% among films, against a bar of 3.5% and 19% for predicting no change", "least_change_taken_as_resolved": "7%"}, "dielectric constant κ": {"bar": "missed, with an error in a change of 37% (45% among films), against a bar of 15% and 90% for predicting no change", "least_change_taken_as_resolved": "57%"}, "Tauc gap": {"bar": "missed, with an error in a change of 23%, against a bar of 9% and 39% for predicting no change", "least_change_taken_as_resolved": "26%"}, "mean bond length": {"bar": "missed, with an error in a change of 2.7% among films, against a bar of 2% and 22% for predicting no change", "least_change_taken_as_resolved": "4%"}, "mean coordination number": {"bar": "missed, with an error in a change of 13% (15% among films), against a bar of 10% and 69% for predicting no change", "least_change_taken_as_resolved": "17%"}}}, "atoms_in_the_cell": {"Hf": 32, "Mg": 2, "O": 66}, "density_g_per_cm3": 9.359, "youngs_modulus_gpa": 141.01, "mean_coordination": 6.382, "mean_bond_length_angstrom": 2.106, "formation_energy_ev_per_atom": -3.696, "bulk_modulus_gpa": 130.905, "shear_modulus_gpa": 53.394, "failures": [], "structure_from_the_learned_potential": {"cubic_cell_side_angstrom": 10.825, "positions_angstrom": {"Hf": [[8.667, 3.113, 2.942], [3.182, 7.144, 8.569], [9.054, 7.982, 1.587], [1.544, 8.898, 2.85], [9.278, 9.697, 9.309], [4.807, 10.032, 4.753], [4.027, 0.189, 0.879], [7.291, 10.704, 1.138], [9.51, 9.895, 4.257], [4.061, 3.859, 7.807], [5.566, 7.214, 2.698], [7.105, 9.522, 6.825], [8.021, 4.956, 0.449], [5.494, 6.122, 5.754], [5.477, 2.769, 2.62], [9.794, 1.5, 7.079], [1.02, 4.098, 8.332], [1.801, 10.334, 6.032], [0.229, 4.181, 4.843], [8.615, 6.664, 4.858], [6.196, 7.955, 10.092], [4.354, 10.751, 8.496], [4.05, 4.814, 0.042], [2.798, 5.434, 3.038], [0.784, 6.291, 0.365], [9.574, 2.086, 10.804], [8.723, 6.652, 8.135], [1.108, 1.557, 2.644], [6.559, 2.08, 9.133], [6.346, 2.124, 5.89], [3.147, 2.639, 4.808], [0.939, 7.194, 6.173]], "Mg": [[1.305, 1.183, 9.348], [1.44, 9.388, 10.609]], "O": [[7.016, 6.992, 1.23], [2.819, 10.767, 9.914], [10.8, 10.633, 10.023], [4.999, 1.989, 7.543], [9.303, 4.852, 4.102], [9.963, 6.288, 6.385], [8.058, 0.71, 10.181], [8.13, 9.02, 0.047], [0.611, 1.826, 0.778], [5.324, 9.102, 3.11], [1.384, 5.898, 4.709], [10.659, 3.429, 6.631], [1.792, 1.177, 4.784], [8.231, 9.682, 2.617], [4.19, 6.553, 4.222], [8.533, 1.421, 1.796], [10.428, 2.58, 3.703], [10.073, 7.998, 8.638], [4.572, 3.185, 0.969], [2.551, 3.718, 6.317], [0.419, 9.019, 5.14], [10.48, 2.405, 8.982], [9.523, 3.736, 1.193], [4.215, 3.935, 3.62], [2.888, 5.031, 9.215], [9.588, 6.178, 0.971], [5.099, 1.065, 10.133], [4.327, 5.991, 7.32], [7.465, 8.278, 8.434], [4.764, 1.466, 4.54], [7.774, 2.25, 7.341], [6.811, 6.41, 4.032], [6.6, 0.097, 5.459], [2.19, 8.482, 7.144], [6.992, 4.08, 1.963], [3.714, 10.666, 6.563], [5.568, 8.482, 5.91], [7.611, 6.086, 9.65], [0.072, 8.412, 0.973], [4.336, 5.997, 1.731], [0.755, 0.513, 7.38], [5.43, 4.043, 6.066], [6.335, 10.778, 8.218], [7.934, 3.285, 10.098], [9.686, 7.72, 3.487], [1.773, 3.607, 3.541], [2.155, 4.916, 1.012], [8.87, 10.551, 7.6], [1.914, 7.532, 10.088], [1.647, 6.98, 2.365], [2.423, 2.695, 8.706], [7.101, 2.69, 4.122], [7.411, 6.275, 6.567], [5.362, 3.828, 9.361], [5.741, 0.844, 1.961], [4.777, 6.593, 10.049], [3.067, 1.315, 2.281], [8.473, 8.666, 5.542], [0.247, 10.511, 2.932], [4.591, 8.749, 8.796], [2.651, 9.565, 1.404], [5.596, 9.501, 0.465], [2.855, 9.462, 4.295], [1.537, 5.996, 7.553], [10.8, 5.203, 9.638], [9.492, 0.733, 5.258]]}}, "structure_relaxed_by_dft": {"cubic_cell_side_angstrom": 10.654, "positions_angstrom": {"Hf": [[8.671, 2.815, 3.021], [3.195, 7.016, 8.295], [8.812, 7.806, 1.46], [1.104, 8.612, 3.288], [9.282, 9.393, 9.091], [4.579, 9.893, 4.743], [3.97, 10.6, 1.277], [7.078, 10.539, 0.926], [8.9, 9.888, 4.199], [4.095, 3.768, 7.778], [5.425, 7.466, 2.434], [6.885, 9.164, 6.744], [7.993, 4.763, 0.547], [5.316, 5.679, 5.301], [5.408, 2.718, 2.682], [9.623, 1.525, 6.97], [1.071, 3.983, 8.091], [1.751, 10.303, 6.063], [0.237, 4.386, 4.757], [8.403, 6.501, 4.657], [6.232, 7.6, 9.84], [4.37, 10.572, 8.503], [3.933, 4.77, 0.073], [2.689, 5.688, 2.934], [0.726, 6.233, 0.154], [9.564, 1.917, 0.004], [8.695, 6.217, 7.921], [1.204, 1.219, 2.638], [6.568, 2.024, 9.065], [6.342, 1.831, 5.872], [3.194, 2.802, 4.817], [0.652, 7.362, 6.358]], "Mg": [[1.423, 1.21, 9.406], [1.407, 9.261, 10.633]], "O": [[6.982, 6.759, 1.142], [2.929, 10.515, 10.002], [0.0, 10.541, 9.864], [4.95, 1.881, 7.649], [9.128, 4.744, 3.869], [9.805, 5.918, 6.107], [8.075, 0.636, 9.892], [7.915, 8.874, 10.555], [0.801, 1.728, 0.79], [4.587, 9.277, 2.863], [1.195, 6.398, 4.489], [10.505, 3.376, 6.439], [1.879, 1.245, 4.749], [7.699, 9.302, 2.538], [4.076, 6.747, 4.003], [8.481, 1.151, 1.797], [10.582, 2.618, 3.566], [10.026, 7.783, 7.978], [4.539, 3.219, 1.041], [2.453, 3.67, 6.4], [0.188, 9.142, 5.253], [10.413, 2.494, 8.886], [9.476, 3.512, 1.254], [4.389, 4.204, 3.734], [2.786, 4.987, 9.025], [9.534, 5.973, 1.13], [5.419, 0.687, 10.247], [4.335, 5.842, 7.01], [7.537, 7.948, 8.223], [4.701, 1.419, 4.602], [7.711, 2.318, 7.329], [6.632, 6.468, 3.77], [6.682, 10.544, 5.153], [2.111, 8.507, 7.196], [6.999, 3.825, 2.002], [3.697, 10.531, 6.575], [5.391, 8.335, 5.681], [7.541, 5.858, 9.5], [10.366, 8.176, 0.241], [4.267, 6.12, 1.586], [0.763, 0.666, 7.393], [5.209, 3.672, 5.991], [6.341, 0.028, 7.901], [7.938, 3.158, 9.989], [9.619, 7.773, 3.348], [1.927, 3.968, 3.703], [2.059, 4.911, 0.974], [8.832, 10.305, 7.389], [2.014, 7.489, 9.883], [1.522, 7.128, 2.012], [2.515, 2.635, 8.707], [7.009, 2.667, 4.203], [7.246, 5.91, 6.286], [5.361, 3.765, 9.332], [5.735, 0.803, 2.088], [4.718, 6.391, 9.707], [3.226, 1.462, 2.431], [8.292, 8.401, 5.452], [10.54, 10.276, 2.985], [4.813, 8.599, 8.502], [2.06, 9.844, 1.808], [5.457, 8.898, 0.668], [2.617, 9.236, 4.457], [1.587, 5.947, 7.284], [10.383, 5.307, 9.153], [9.101, 1.053, 5.062]]}}, "run_times": ["melt and quench on the learned potential PET-MAD-S 1.6 (with VASP's single points, to correct its pressure), 6 runs (100 atoms): 6,695 to 9,202 s each on 4 vCPUs (AMD EPYC).", "r²SCAN+rVV10 relaxation in VASP, 6 runs (100 atoms): 271 to 795 s each on 16 vCPUs (AMD EPYC, Intel Xeon).", "r²SCAN response to a field in VASP, 4 runs (100 atoms): 1,094 to 3,861 s each on 16 vCPUs (AMD EPYC).", "r²SCAN+rVV10 force constants in VASP, 4 runs (100 atoms): 610 to 1,038 s each on 16 vCPUs (AMD EPYC).", "r²SCAN+rVV10 elastic constants in VASP, 6 runs (100 atoms): 793 to 1,322 s each on 16 vCPUs (AMD EPYC, Intel Xeon).", "HSE06 levels in VASP, 4 runs (100 atoms): 163 to 388 s each on 16 vCPUs (AMD EPYC, Intel Xeon).", "r²SCAN optical spectrum in VASP, 4 runs (100 atoms): 572 to 1,087 s each on 16 vCPUs (AMD EPYC)."]}